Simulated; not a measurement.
{"series": "Core levels of the products of the adsorption of fluorinating gases on Si(111), with one CH₃ on each top Si atom", "what_changes": "the gas", "about": "These values are gathered from the members' own records, and the series may have further members that aren't given here. A pair of members is compared in the methods that have both. The methods disagree on it if two put it in opposite orders, each by more than any stated margin, and it's otherwise too close to tell if one is within that margin. Signs are counted likewise. A percentage is null where the mean size is within the margin. Agreement between methods doesn't show that they're right.", "quantities": [{"quantity": "F 1s binding energy from the clean face's vacuum level, in eV", "methods_and_checks": ["Plane-wave PAW DFT in VASP 6.6.1, as the difference of total energies with and without a core hole, corrected on a surface for the hole's periodic images. Each functional takes the same structure, which r²SCAN+rVV10 in our DFT code relaxed, mostly from a learned potential's proposal. Each element's binding energies are tied to one measured line, so the functionals' agreement on their size shows little, and it's their changes between members that test them. The runs have a frozen core, and on our test molecules r²SCAN's 2p shifts of Al, Si, P and S were on average 6 to 7% larger than all-electron PySCF's, by up to 0.6 eV, and some metals' were off by as large a share or more. A small shift whose initial- and final-state parts nearly cancel can be off by a larger one. A member with unlike atoms of an element gives the sort that its note names. Unless the quantity names an element, that atom can be of another element from one member to the next, as the one that binds comes first. Outside metals each face has its own zero, its vacuum level, so a change of binding energy between faces includes that of their potentials, and spectra wouldn't show it as it stands. Members can differ in their site and coverage, and their own records have the known errors."], "members": [{"member": "F2", "note": "1s of F, bonded to Si of the surface", "r²SCAN": 689.48, "HSE06": 689.38, "PBEsol": 689.4}, {"member": "ClF3", "note": "1s of F, bonded to Si of the surface", "r²SCAN": 689.58, "HSE06": 689.47, "PBEsol": 689.49}, {"member": "XeF2", "note": "1s of F, bonded to Si of the surface; its sort is unchecked against measurements", "r²SCAN": 689.49, "HSE06": 689.39, "PBEsol": 689.41}], "agreement": {"margin": 0.1, "all methods": {"on_each_member's_sign": {"agree": 3, "disagree": 0}, "on_each_pair's_order": {"agree": 0, "disagree": 0, "too_close_to_tell": 3}}, "HSE06 against r²SCAN": {"on_each_member's_sign": {"agree": 3, "disagree": 0}, "on_each_pair's_order": {"agree": 0, "disagree": 0, "too_close_to_tell": 3}, "mean_difference": -0.103, "mean_absolute_difference_as_percent_of_the_mean_size": 0.0, "mean_absolute_difference_in_changes_between_members_as_percent_of_their_mean_size": null}, "PBEsol against r²SCAN": {"on_each_member's_sign": {"agree": 3, "disagree": 0}, "on_each_pair's_order": {"agree": 0, "disagree": 0, "too_close_to_tell": 3}, "mean_difference": -0.0833, "mean_absolute_difference_as_percent_of_the_mean_size": 0.0, "mean_absolute_difference_in_changes_between_members_as_percent_of_their_mean_size": null}}}, {"quantity": "shift of the named atom's line from the free molecule's, in eV", "methods_and_checks": ["Plane-wave PAW DFT in VASP 6.6.1, as the difference of total energies with and without a core hole, corrected on a surface for the hole's periodic images. Each functional takes the same structure, which r²SCAN+rVV10 in our DFT code relaxed, mostly from a learned potential's proposal. Each element's binding energies are tied to one measured line, so the functionals' agreement on their size shows little, and it's their changes between members that test them. The runs have a frozen core, and on our test molecules r²SCAN's 2p shifts of Al, Si, P and S were on average 6 to 7% larger than all-electron PySCF's, by up to 0.6 eV, and some metals' were off by as large a share or more. A small shift whose initial- and final-state parts nearly cancel can be off by a larger one. A member with unlike atoms of an element gives the sort that its note names. Unless the quantity names an element, that atom can be of another element from one member to the next, as the one that binds comes first. Outside metals each face has its own zero, its vacuum level, so a change of binding energy between faces includes that of their potentials, and spectra wouldn't show it as it stands. Members can differ in their site and coverage, and their own records have the known errors."], "members": [{"member": "F2", "note": "1s of F, bonded to Si of the surface; counted from free F2's F bonded to F", "r²SCAN": -7.27, "HSE06": -7.36, "PBEsol": -7.44}, {"member": "ClF3", "note": "1s of F, bonded to Si of the surface; counted from free ClF3's F bonded to Cl (the mean of 3 such atoms, at 693.16 eV in r²SCAN, which lie from 692.35 to 694.77)", "r²SCAN": -3.59, "HSE06": -3.64, "PBEsol": -3.68}, {"member": "XeF2", "note": "1s of F, bonded to Si of the surface; counted from free XeF2's F bonded to Xe; its sort is unchecked against measurements", "r²SCAN": -1.86, "HSE06": -1.83, "PBEsol": -2.05}], "agreement": {"margin": 0.1, "all methods": {"on_each_member's_sign": {"agree": 3, "disagree": 0}, "on_each_pair's_order": {"agree": 3, "disagree": 0}}, "HSE06 against r²SCAN": {"on_each_member's_sign": {"agree": 3, "disagree": 0}, "on_each_pair's_order": {"agree": 3, "disagree": 0}, "mean_difference": -0.0367, "mean_absolute_difference_as_percent_of_the_mean_size": 1.3, "mean_absolute_difference_in_changes_between_members_as_percent_of_their_mean_size": 2.2}, "PBEsol against r²SCAN": {"on_each_member's_sign": {"agree": 3, "disagree": 0}, "on_each_pair's_order": {"agree": 3, "disagree": 0}, "mean_difference": -0.15, "mean_absolute_difference_as_percent_of_the_mean_size": 3.5, "mean_absolute_difference_in_changes_between_members_as_percent_of_their_mean_size": 1.8}}}, {"quantity": "shift from the substrate's own line, of a surface atom that the species has changed, in eV", "methods_and_checks": ["Plane-wave PAW DFT in VASP 6.6.1, as the difference of total energies with and without a core hole, corrected on a surface for the hole's periodic images. Each functional takes the same structure, which r²SCAN+rVV10 in our DFT code relaxed, mostly from a learned potential's proposal. Each element's binding energies are tied to one measured line, so the functionals' agreement on their size shows little, and it's their changes between members that test them. The runs have a frozen core, and on our test molecules r²SCAN's 2p shifts of Al, Si, P and S were on average 6 to 7% larger than all-electron PySCF's, by up to 0.6 eV, and some metals' were off by as large a share or more. A small shift whose initial- and final-state parts nearly cancel can be off by a larger one. A member with unlike atoms of an element gives the sort that its note names. Unless the quantity names an element, that atom can be of another element from one member to the next, as the one that binds comes first. Outside metals each face has its own zero, its vacuum level, so a change of binding energy between faces includes that of their potentials, and spectra wouldn't show it as it stands. Members can differ in their site and coverage, and their own records have the known errors."], "members": [{"member": "F2", "note": "2p3/2 of surface Si bonded to 3 Si, and to F of the species", "r²SCAN": 1.16, "HSE06": 1.16, "PBEsol": 1.03}, {"member": "ClF3", "note": "2p3/2 of surface Si bonded to 3 Si, and to F of the species", "r²SCAN": 1.2, "HSE06": 1.2, "PBEsol": 1.07}, {"member": "XeF2", "note": "2p3/2 of surface Si bonded to 3 Si, and to F of the species; its sort is unchecked against measurements", "r²SCAN": 1.18, "HSE06": 1.18, "PBEsol": 1.05}], "agreement": {"margin": 0.1, "all methods": {"on_each_member's_sign": {"agree": 3, "disagree": 0}, "on_each_pair's_order": {"agree": 0, "disagree": 0, "too_close_to_tell": 3}}, "HSE06 against r²SCAN": {"on_each_member's_sign": {"agree": 3, "disagree": 0}, "on_each_pair's_order": {"agree": 0, "disagree": 0, "too_close_to_tell": 3}, "mean_difference": 0.0, "mean_absolute_difference_as_percent_of_the_mean_size": 0.0, "mean_absolute_difference_in_changes_between_members_as_percent_of_their_mean_size": null}, "PBEsol against r²SCAN": {"on_each_member's_sign": {"agree": 3, "disagree": 0}, "on_each_pair's_order": {"agree": 0, "disagree": 0, "too_close_to_tell": 3}, "mean_difference": -0.13, "mean_absolute_difference_as_percent_of_the_mean_size": 11.0, "mean_absolute_difference_in_changes_between_members_as_percent_of_their_mean_size": null}}}]}